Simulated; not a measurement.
{"property": "capture of carriers at a defect's level", "host": "crystalline InGaZnO₄, with Ga and Zn ordered in rows", "formula": "InGaZnO4", "space_group": "P2/m", "defect": "Zn on a site of Ga next to a vacancy of In", "symbol": "Zn_Ga–v_In", "level": "(0/-1)", "lies_on": "site 2 of In's 2 kinds (6 O at a mean 2.19 Å in the crystal)", "series": ["Capture at the levels of Zn_Ga–v_In in crystalline InGaZnO₄, with Ga and Zn ordered in rows", "Capture at the (0/-1) level of Zn_Ga in crystalline InGaZnO₄, with Ga and Zn ordered in rows, alone and with a neighbouring defect", "Capture at the (0/-1) level of v_In in crystalline InGaZnO₄, with Ga and Zn ordered in rows, alone and with a neighbouring defect"], "method": "Every value is calculated by DFT, and not measured, in our plane-wave PAW DFT code. Each is under its method's name: the screened hybrid HSE06; DD-r²SCAN, which is r²SCAN with a share of 1/ε∞ = 0.247 of unscreened exact exchange; the middle-range hybrid HISS; or plain r²SCAN, whose gap is too narrow. The cell has 168 sites, on r²SCAN's lattice, with one mean-value k-point and smooth cutoffs centred on 510 eV (HSE06 and HISS) and 540 eV (DD-r²SCAN and r²SCAN). Each charge's start came from a search of many sites, shapes and spins in r²SCAN and HSE06, on an earlier build. HSE06 relaxed those starts. To find two states that a downhill path joins, one charge's structure is then given the other charge and relaxed. Each method relaxed both states at those spins, and followed each along the line through the minima, with closed shells kept unpolarised. Lower electronic states were searched for at both minima's structures, and not at the other points. The points take a looser SCF tolerance than the default, which moved a test's energy by under 0.2 meV. Where the carrier leaves its orbital on the defect, the difference of the two curves is extended as a straight line. Levels have Kumagai and Oba's correction (Phys. Rev. B 89, 195205), and count from that method's own band edges. The ions beyond the cell are added, as a second vibration that a point charge displaces, to the relaxation energies, Huang–Rhys factors, light, barriers and cross-sections. Cross-sections follow Alkauskas, Yan and Van de Walle (Phys. Rev. B 90, 075202), on each method's anharmonic curves. All take HSE06's electron–phonon coupling with the bands within 26 meV of the edge, uncorrected for the cell's charge, and a point charge's Sommerfeld factor at HSE06's harmonic mean mass. That analysis is by our own code. There is no spin–orbit coupling, dispersion term, vibrational entropy or narrowing of the gap by vibrations.", "lab_check": {"result": "This kind missed most of the marks that were set before it was compared with measurements. Only its levels passed. The figures are HSE06's, mostly for Si, Ge and GaN, and no gate oxide or silicon nitride was checked.", "levels": "Passed in HSE06 and DD-r²SCAN, and missed in the other two. 55 of 57 were found, and missed by 0.13 eV on average (10% of the gap), and by up to 0.67. DD-r²SCAN's missed by 0.13, HISS's by 0.18 and r²SCAN's by 0.28. Differences within a host missed by 0.14 eV, which is 90% of their mean size, though those over 0.2 eV had the right sign in 93% of pairs. The only three in oxides (Ga₂O₃ and ZnO) were all about 0.4 eV too shallow (34 to 71% of their depth). HSE06's gaps of GaN and AlN are 8% too narrow, and the other hybrids' 5 to 16% too wide. Oxides' gaps may be further off.", "relaxation_energies": "Missed. 20 were too large by 0.17 eV on average (53% of the measured mean), as an offset and not a factor, and the other hybrids' were larger still. In GaN about 0.07 eV of that comes from how the measured ones are defined. Changes within a host were good to 28%, and those over 0.1 eV had the right sign in 96% of pairs. Ten phonon energies were 37% too low, largely as they leave out the ions beyond the cell.", "light": "Missed. All 16 energies were too low, by 0.45 eV on average (17%; DD-r²SCAN's missed by 12% and HISS's by 11%) and by up to 1.3 in ZnO, though changes over 0.2 eV within a host all had the right sign. Ten widths in GaN were within 11% on average, but their order was unreliable.", "cross_sections": "Missed badly. 30 of 44 got a value. The 16 that release under three times their relaxation energy were off by a median factor of 10, and by up to 10⁵. The other 14 were off by a median factor of about 6,000, and by up to 10¹⁰ or more, nearly all too low, as were all 7 at attractive centres.", "barriers": "Missed. The cross-sections' own had a value for only 11, which missed by 0.02 eV on average, or as much as their size. Of the 16 classical barriers on the curves, 8 were under 0.1 eV, and the rest were 0.12 to 2.3 eV. So a high barrier or a small cross-section here doesn't show that the real capture is slow."}, "known_error": "A random sample, of 69 levels of 25 defects, was repeated in HSE06 in a cell about twice as large, at one k-point. In gaps over 2 eV the levels moved by 0.3% of the gap on average, the relaxation energies by 1.5% of their mean and the barriers by 5% of theirs. In narrower gaps those were 1.3%, 7% and 27%, the last mostly in a few cases. Cross-sections typically moved under twofold, but at worst by over 10⁵ (in Ge). By the later, fuller set of those repeats, about one in nine distances between the minima, and one in seven Huang–Rhys factors, moved by 10% or more. Searching 26 crossings in all coordinates changed their barriers by about 20% of their mean, and lowered 5 by over 0.1 eV. In a small cell, VASP's HSE06 repeated 172 sums of the two relaxation energies to 0.3% of their mean in the wider gaps, and to 0.5% in the narrower. In one more it ended in another electronic state, and was 55% higher. A barrier that rests on an extended curve is rough. Searching 61 defects again, with three times the random moves, found a lower state at 7 of their 183 stable charges (4%).", "definitions": "Q is the mass-weighted distance along the straight line from the higher charge's minimum (x = 0) to the lower's (x = 1). A charge's relaxation energy is its energy at the other's structure above its own minimum. Its phonon energy is from the cell's curvature along Q about that minimum, and its Huang–Rhys factor counts the phonons in its relaxation. A barrier on the curves is the least classical energy at which the two states meet, with the carrier at its band's edge. Tunnelling or a crossing off the line can make a real activation energy far lower, and a repulsive centre's field adds to it. Marcus's is (released − λ)²/4λ, for the mean relaxation energy λ, where the two are within twofold. A capture is inverted if it releases more than the final charge's relaxation energy. Light's energies are vertical ones, between the level and that band's edge. They're given where they lie in the gap and both charges keep the carrier on the defect, and don't show that it glows. A width is at half height, for a Gaussian. It takes one vibration along the line for all those in the cell, and so is narrower than they would give wherever soft and stiff ones both take part. A cross-section is for direct capture by many phonons alone, into one final structure, and is the coefficient over √(3kT/m), with the density-of-states mass. It leaves out capture through excited or hydrogen-like states, other vibrations, Auger capture and light, so a real one can be far larger. The carrier is taken to be in its band, though many oxides trap holes by themselves. A host's atom between the sites, with an empty site beside it, has sometimes just swung aside by about 1 Å, with its bonds whole. A small v is a vacancy.", "notes_with_values_in_HSE06_unless_they_name_another_method": ["Some of these results are doubtful; see the notes after them."], "band_gap_eV": {"HSE06": 3.02, "DD-r²SCAN": 4.08, "HISS": 4.04, "r²SCAN": 1.79}, "level_above_valence_band_eV": {"HSE06": 1.03, "DD-r²SCAN": 1.72, "HISS": 1.63, "r²SCAN": 0.64}, "distance_between_the_minima_u½Å": {"HSE06": 3.04, "DD-r²SCAN": 3.12, "HISS": 3.2, "r²SCAN": 5.47}, "longest_move_of_an_atom_Å": {"HSE06": 0.2, "DD-r²SCAN": 0.21, "HISS": 0.22, "r²SCAN": 1.09}, "part_of_each_relaxation_energy_from_ions_beyond_the_cell_eV": 0.26, "states": [{"charge": 0, "net_spin_μB": 2, "structure_in_HSE06": "One O lies between the sites, with 1 O at 1.30 Å and 1 In at 2.22 Å. One Zn lies on a 5-fold site of Ga, with 4 O at 1.92 to 2.04 Å. A 6-fold site of In is empty, 1.57 Å from the O and 3.77 Å from the Zn. A 4-fold site of O is empty, 1.93 Å from the O and 2.14 Å from the Zn. The two empty sites are 2.21 Å apart. Those two atoms are 3.90 Å apart. Of the host's other atoms, these have drawn together: In–O from 3.38 to 2.23 Å. Of the host's other atoms, these have drawn apart: In–O from 2.17 to 2.88 Å.", "relaxation_is_a_rough_one_from_an_extended_curve_in": "r²SCAN", "relaxation_energy_eV": {"HSE06": 0.93, "DD-r²SCAN": 1.17, "HISS": 1.27, "r²SCAN": 1.21}, "phonon_energy_meV": {"HSE06": 26, "DD-r²SCAN": 27, "HISS": 28, "r²SCAN": 51}, "Huang_Rhys_factor": {"HSE06": 29.0, "DD-r²SCAN": 37.0, "HISS": 40.0, "r²SCAN": 22.0}}, {"charge": -1, "net_spin_μB": 1, "structure_in_HSE06": "One O lies between the sites, with 1 O at 1.30 Å and 1 In at 2.22 Å. One Zn lies on a 5-fold site of Ga, with 4 O at 1.92 to 2.04 Å. A 6-fold site of In is empty, 1.56 Å from the O and 3.75 Å from the Zn. A 4-fold site of O is empty, 1.93 Å from the O and 2.14 Å from the Zn. The two empty sites are 2.21 Å apart. Those two atoms are 3.90 Å apart. Of the host's other atoms, these have drawn together: In–O from 3.38 to 2.23 Å. Of the host's other atoms, these have drawn apart: In–O from 2.17 to 2.88 Å.", "relaxation_energy_eV": {"HSE06": 1.21, "DD-r²SCAN": 1.29, "HISS": 1.37, "r²SCAN": 1.56}, "phonon_energy_meV": {"HSE06": 32, "DD-r²SCAN": 32, "HISS": 32, "r²SCAN": 60}, "Huang_Rhys_factor": {"HSE06": 34.0, "DD-r²SCAN": 36.0, "HISS": 38.0, "r²SCAN": 25.0}}], "electron_capture": {"reaction": "Zn_Ga–v_In(0) + e⁻ → Zn_Ga–v_In(-1)", "centre": "neutral", "energy_released_eV": {"HSE06": 1.99, "DD-r²SCAN": 2.37, "HISS": 2.42, "r²SCAN": 1.15}, "barrier_rests_on_an_extended_curve_in": "DD-r²SCAN", "Marcus's_barrier_eV": {"HSE06": 0.2, "DD-r²SCAN": 0.26, "HISS": 0.23, "r²SCAN": 0.01}, "emitted_light_eV": {"HSE06": 0.78, "DD-r²SCAN": 1.07, "HISS": 1.04}, "its_width_at_0_K_eV": {"HSE06": 0.5, "DD-r²SCAN": 0.51, "HISS": 0.53}, "absorbed_light_that_frees_the_carrier_eV": {"HSE06": 2.92, "DD-r²SCAN": 3.54, "HISS": 3.68}, "direct_multiphonon_cross_section_at_300_K_cm²": {"HSE06": 4.9e-18, "DD-r²SCAN": 4.6e-19, "HISS": 7.5e-19}, "its_range_among_the_hybrids_in_decades": 1.0, "in_HSE06": {"coupling_eV_per_u½Å": 0.014, "coupling_taken_at": "Zn_Ga–v_In(0)", "Sommerfeld_factor_at_300_K": 1.0, "coefficient_at_300_K_cm³_per_s": 1.2e-10, "cross_section_cm²": {"150 K": 1.6e-18, "450 K": 1e-17}, "its_activation_energy_near_300_K_eV": 0.05}}, "hole_capture": {"reaction": "Zn_Ga–v_In(-1) + h⁺ → Zn_Ga–v_In(0)", "centre": "attractive", "energy_released_eV": {"HSE06": 1.03, "DD-r²SCAN": 1.72, "HISS": 1.63, "r²SCAN": 0.64}, "barrier_rests_on_an_extended_curve_in": "HSE06, DD-r²SCAN, HISS and r²SCAN", "barrier_on_the_curves_eV": {"HSE06": 0.0, "DD-r²SCAN": 0.08, "HISS": 0.03}, "Marcus's_barrier_eV": {"HSE06": 0.0, "DD-r²SCAN": 0.05, "HISS": 0.02, "r²SCAN": 0.1}, "emitted_light_eV": {"HSE06": 0.1, "DD-r²SCAN": 0.55, "HISS": 0.36}, "absorbed_light_that_frees_the_carrier_eV": {"HSE06": 2.24, "DD-r²SCAN": 3.01, "HISS": 3.0}, "doubts_on_the_cross_section": "A value over 2.1e-14 cm² passes what s-wave scattering allows at 300 K, so it only shows that the capture is very fast.", "direct_multiphonon_cross_section_at_300_K_cm²": {"HSE06": 9e-14, "DD-r²SCAN": 1.1e-14, "HISS": 4.1e-14}, "its_range_among_the_hybrids_in_decades": 0.9, "in_HSE06": {"coupling_eV_per_u½Å": 0.012, "coupling_taken_at": "Zn_Ga–v_In(0)", "Sommerfeld_factor_at_300_K": 18.0, "coefficient_at_300_K_cm³_per_s": 7.3e-07, "cross_section_cm²": {"150 K": 2.1e-13, "450 K": 5.2e-14}, "its_activation_energy_near_300_K_eV": -0.03}}, "agreement_between_methods": {"the_level_lies": {"in the gap's lower half": "HSE06, DD-r²SCAN, HISS and r²SCAN"}, "the_lower_barrier_on_the_curves_is": {"the hole's": "HSE06, DD-r²SCAN and HISS", "neither, within 0.05 eV or both too high": "r²SCAN"}, "the_electron's_capture_is": {"inverted": "HSE06, DD-r²SCAN and HISS", "not inverted": "r²SCAN"}, "the_hole's_capture_is": {"inverted": "HSE06, DD-r²SCAN and HISS", "not inverted": "r²SCAN"}, "range_of_λ_among_the_hybrids_as_percent_of_its_mean": 20}, "atoms_in_HSE06": {"orbital_that_takes_the_carrier": "By Löwdin's projections at x = 0.5 and one k-point, which can make like atoms differ, it has 80% on O7 (mostly p), and 2% on the half of the atoms that is furthest from the defect.", "bonds_and_near_distances_that_change_most_Å_from_0_to_-1": ["Zn3–O13 2.216 → 2.440", "In4–O7 2.220 → 2.051", "In3–O7 2.225 → 2.058", "Zn3–O7 2.030 → 1.892", "O8–O9 3.653 → 3.760", "O10–O9 4.952 → 5.038", "Zn2–O4 2.344 → 2.260", "O14–Zn4 2.335 → 2.407", "O10–O8 3.239 → 3.288"], "columns": "atom | place at x = 0, in Å from the defect's middle | move to x = 1, in Å | moments at x = 0 and 1, in μB | Bader charges likewise", "nearest_atoms": ["Zn1 | -0.20 0.62 -2.29 | -0.01 -0.02 0.00 | 0.00 0.00 | 1.31 1.31", "O1 | 0.61 -0.01 1.47 | -0.01 -0.01 0.00 | 0.51 0.51 | -0.32 -0.32", "O2 | 1.52 -0.65 2.13 | -0.01 -0.01 0.00 | 0.41 0.40 | -0.43 -0.44", "O3 | 1.33 1.57 -1.61 | -0.01 -0.01 0.01 | 0.00 0.00 | -1.31 -1.32", "O4 | -0.13 -1.31 -2.31 | -0.01 -0.02 -0.05 | 0.01 0.00 | -1.32 -1.32", "O5 | -1.85 1.63 -2.27 | 0.00 0.00 0.00 | 0.00 0.00 | -1.33 -1.33", "O6 | -0.09 0.71 -4.33 | 0.00 0.00 0.01 | 0.00 0.00 | -1.33 -1.34", "In1 | 1.57 1.79 0.60 | -0.01 -0.01 0.01 | 0.01 0.01 | 1.96 1.96", "O7 | -2.03 -2.31 -0.16 | -0.02 0.00 0.06 | 0.88 0.00 | -0.73 -1.29", "O8 | -0.23 -3.36 2.15 | 0.02 -0.06 0.03 | 0.01 0.00 | -1.31 -1.32", "In2 | -1.98 1.62 1.20 | 0.00 -0.01 0.01 | 0.00 0.00 | 1.94 1.93", "O9 | -2.09 -0.21 2.18 | -0.05 0.03 0.04 | 0.01 0.00 | -1.29 -1.30", "O10 | 1.70 -2.31 -0.23 | 0.02 0.00 -0.01 | 0.01 0.00 | -1.32 -1.32", "O11 | -0.15 2.47 1.80 | 0.00 -0.01 0.01 | 0.02 0.02 | -1.28 -1.28", "Zn2 | -0.20 -1.27 -4.65 | -0.02 -0.02 0.04 | 0.00 0.00 | 1.35 1.36", "Zn3 | -1.84 -2.22 -2.18 | -0.02 -0.01 0.20 | 0.02 0.00 | 1.36 1.35", "In3 | -1.83 -4.14 1.08 | 0.00 0.10 -0.09 | 0.01 0.00 | 1.98 1.98", "In4 | -3.53 -1.23 1.08 | 0.08 -0.05 -0.09 | 0.01 0.00 | 1.98 1.98", "O12 | -3.56 -1.28 -2.43 | -0.02 0.00 -0.04 | 0.01 0.00 | -1.33 -1.34", "O13 | -1.95 -2.25 -4.39 | -0.01 -0.01 -0.03 | 0.00 0.00 | -1.34 -1.34", "O14 | -1.82 -6.00 6.31 | -0.01 0.00 0.02 | 0.00 0.00 | -1.34 -1.34", "Zn4 | -1.89 -6.03 3.98 | 0.00 0.03 -0.05 | 0.00 0.00 | 1.35 1.35"]}, "curves_in_HSE06": {"columns": "x | Q in u½Å | the cell's energy in eV above its own minimum, of Zn_Ga–v_In(0) | of Zn_Ga–v_In(-1). Brackets mark a point that the curve leaves out, as one charge's electrons are changing their state there or before it, and a dash one that wasn't obtained.", "points": ["-1.85 | -5.63 | 2.620 | –", "-1.36 | -4.15 | 1.404 | –", "-0.89 | -2.70 | 0.597 | (2.884)", "-0.42 | -1.29 | 0.138 | 1.835", "0.00 | 0.00 | 0.000 | 0.954", "0.25 | 0.76 | 0.049 | 0.555", "0.50 | 1.52 | 0.194 | 0.255", "0.75 | 2.28 | 0.428 | 0.066", "1.00 | 3.04 | (0.667) | 0.000", "1.37 | 4.15 | (0.936) | 0.156", "1.71 | 5.20 | – | 0.620", "2.05 | 6.23 | – | 1.422", "2.39 | 7.25 | – | 2.626"]}, "host_crystal": {"primitive_cell_Å": ["6.6346 0.0248 0.0275", "-1.6479 2.8543 0.0000", "1.6985 0.9806 8.6074"], "supercell_matrix": [[-2, -3, 1], [0, 3, -1], [-1, -3, -1]], "nearest_image_Å": 13.2, "means_over_directions_in_r²SCAN": {"optical_permittivity": 4.05, "static_permittivity": 11.9, "mean_longitudinal_optical_phonon_meV": 70}, "masses_of_one_band_and_valley_in_HSE06": {"electron": {"density_of_states": 0.25, "harmonic_mean": 0.25}, "hole": {"density_of_states": 2.1, "harmonic_mean": 1.7}}}, "notes_on_the_results": {"notes_with_values_in_HSE06_unless_they_name_another_method": ["The search for starts, in HSE06 or r²SCAN, met a state well under its own lowest Zn_Ga–v_In(0), at this charge or another, in which the host had rearranged further or another defect had formed. That state wasn't taken as a start.", "In HSE06 and r²SCAN the carrier changes its orbital on the defect between the minima. The curves keep to one orbital, so barriers beyond that change are less sure.", "In r²SCAN an atom ended over 0.25 Å from its start, so the values are for another structure than HSE06's.", "In r²SCAN a curve has a hump between the minima, so the straight line is a poor path, and its barriers, phonon energies and cross-sections may be far off."]}, "run_times": ["HSE06 relaxation and search for lower electronic states in our DFT code, 3 runs (167 atoms): 30 to 61 s each on one H100.", "HSE06 in our DFT code: both charges' relaxations, the points of both curves, and the searches for lower electronic states (167 atoms): 297 s on one H100.", "HSE06 relaxation of the perfect supercell, and band edges in the primitive cell, in our DFT code (168 atoms): 20 s on one H200.", "HSE06 electron–phonon couplings with the band edges in our DFT code (167 atoms): 229 s on one H100.", "DD-r²SCAN in our DFT code: both charges' relaxations, the points of both curves, and the searches for lower electronic states (167 atoms): 346 s on one H100.", "DD-r²SCAN relaxation of the perfect supercell, and band edges in the primitive cell, in our DFT code (168 atoms): 27 s on one H200.", "HISS in our DFT code: both charges' relaxations, the points of both curves, and the searches for lower electronic states (167 atoms): 375 s on one H100.", "HISS relaxation of the perfect supercell, and band edges in the primitive cell, in our DFT code (168 atoms): 41 s on one H200.", "r²SCAN in our DFT code: both charges' relaxations, the points of both curves, and the searches for lower electronic states (167 atoms): 2,871 s on 32 vCPUs (AMD EPYC 9755).", "r²SCAN relaxation of the perfect supercell, and band edges in the primitive cell, in our DFT code (168 atoms): 18 s on 32 vCPUs (AMD EPYC)."]}